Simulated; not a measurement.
{"formula": "RaRe2O6", "space_group": "Cmmm", "property": "relaxed structure and formation energy", "method": {"name": "r²SCAN", "program": "dft", "known_error": "On oxides and halides in our tests, it missed measured formation enthalpies by 0.07 eV per atom and volumes by 1% on average."}, "notes": ["A learned potential took the relaxation's first steps, and DFT finished it. No distortion of lower symmetry was looked for, except any that an order of spins or orbitals brings, so the crystal may be unstable against one.", "The values with spin–orbit coupling rest on a further run, with no atom moved. All the others leave it out.", "The hull is built from a list of measured and predicted phases of these elements, in the same method. Most of those were relaxed by a learned potential and then loosely by DFT, which in a few left the potential's cell as it was.", "In our tests the cohesive energies of 22 transition metals missed by 0.4 eV per atom on average, and a compound carries its elements' errors in proportion.", "The states at the Fermi level are averaged over about 0.1 eV.", "A label such as O1 counts that element's sites, in the structure's order.", "The formation energy is relative to bcc Ra, hcp Re and O₂ molecules.", "Our list of phases has no other structure of this formula, so none was compared.", "Nearly all the compounds of Ra from which the hull is built are copies of like elements' compounds, so a missing competing phase is likelier than usual.", "Radium has no stable isotope, so this crystal is radioactive."], "structure": {"cell": {"a": 6.106, "b": 10.769, "c": 3.854}, "sites": [["Ra", "2a", 0, 0, 0], ["Re", "4j", 0, 0.3534, 0.5], ["O", "4f", 0.25, 0.25, 0.5], ["O", "4h", 0.2998, 0, 0.5], ["O", "4i", 0, 0.3539, 0]], "relaxed_in": "r²SCAN", "before_relaxation": {"source": "a guess, made by putting other elements into another crystal's structure, with its cell estimated from like compounds, by learned potentials and a fit to DFT's volumes", "space_group": "Cmmm", "cell": {"a": 6.193, "b": 10.603, "c": 3.858}, "sites": [["Ra", "2a", 0, 0, 0], ["Re", "4j", 0, 0.3525, 0.5], ["O", "4f", 0.25, 0.25, 0.5], ["O", "4h", 0.2996, 0, 0.5], ["O", "4i", 0, 0.3513, 0]]}}, "values": {"formation_energy_eV_per_atom": -2.042, "energy_above_hull_meV_per_atom": 40, "cohesive_energy_eV_per_atom": 5.77, "band_gap_eV": 0.0, "states_at_fermi_level_per_eV_per_atom": 0.32, "unenhanced_sommerfeld_coefficient_mJ_per_K2_per_mol_of_atoms": 0.76, "density_g_per_cm3": 9.1, "volume_Å3_per_atom": 14.08, "magnetic_order": "none", "list_of_orders": [{"order": "parallel spins", "energy_meV_per_magnetic_atom": -1.3}, {"order": "no moments", "energy_meV_per_magnetic_atom": 0}], "formation_energy_with_spin_orbit_eV_per_atom": -2.034, "band_gap_with_spin_orbit_eV": 0.0, "states_at_fermi_level_with_spin_orbit_per_eV_per_atom": 0.33, "dimensions_of_bonding": 3, "is_polar": false, "nearest_neighbours_Å": {"Re–O": 1.89, "Ra–O": 2.66}, "neighbours": {"Ra": "4 O at 2.66 Å [RaO₄ square; 4 more O at 3.43 Å]", "Re": "6 O (2 at 1.89, 2 at 1.93 and 2 at 2.00 Å) [ReO₆ octahedron, angles 76 to 108°]", "O1": "2 Re at 1.89 Å (180° apart)", "O2": "2 Re at 2.00 Å (104° apart) and 2 Ra at 2.66 Å", "O3": "2 Re at 1.93 Å (180° apart)"}, "shortest_distances_of_other_pairs_Å": {"Re–Re": 3.16, "Ra–Ra": 3.85, "Ra–Re": 3.94}, "lowest_mixture_of_other_formulas": [{"formula": "RaReO4", "space_group": "I4_1/a", "share_of_atoms": 0.667, "formation_energy_eV_per_atom": -2.301, "structure_is_by_analogy": true}, {"formula": "ReO2", "space_group": "Pbcn", "share_of_atoms": 0.333, "formation_energy_eV_per_atom": -1.644, "structure_is_from": "the Materials Project"}], "energy_above_that_mixture_meV_per_atom": 40}, "notes_on_the_results": {"notes": ["Through its 4 O, Ra shares edges with 2 Ra, and corners with 8 Re. Through its 6 O, Re shares an edge with 1 Re, and corners with 4 Ra and 4 Re (Re–O–Re 180°).", "This is the lowest state found from seven collinear starts. The list's distances and energies, per Re, are from rougher runs with fewer k-points, on the structure relaxed from parallel spins. With the two compared states relaxed and with the full k-points, the lowest of them loses its moments."]}, "run_times": {"relaxation_and_ground_state": ["The learned potential PET-MAD, first guess at the structure, which DFT may not use (9 atoms): 16 s on 4 vCPUs (AMD EPYC).", "r²SCAN single point, 11 runs: from 13 s (9 atoms, 192 k-points, light settings) to 5.5 min (9 atoms, 144 k-points, spin-polarised, light settings) on 4 vCPUs (Intel Xeon), summing to 14 min.", "r²SCAN single point, 3 runs (spin-polarised): from 17 s (9 atoms, 704 k-points) to 53 s (18 atoms, 96 k-points, light settings) on 16 vCPUs, summing to 88 s.", "r²SCAN relaxation, 2 runs (9 atoms, 5 steps): 8 s (300 k-points) and 14 s (704 k-points) on 16 vCPUs (AMD EPYC).", "r²SCAN single point with band energies (9 atoms, 360 k-points, bands at 289 k-points): 9 s on 16 vCPUs (AMD EPYC).", "r²SCAN single point with density of states (9 atoms, 150 k-points, 1,200-point k-mesh for the density of states): 9 s on 16 vCPUs (Intel Xeon).", "r²SCAN+SOC single point with density of states (9 atoms, 150 k-points, 1,200-point k-mesh for the density of states): 42 s on 16 vCPUs (AMD EPYC).", "Together these used 1.7 vCPU-hours."]}}